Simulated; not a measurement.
{"material": "amorphous SiO₂/largely crystalline HfO₂ with an oxide layer of 75% V and 25% Tc", "family": "dipole layers between amorphous silica and largely crystalline hafnia", "design": {"dopant": "Tc", "codopant": "V", "share": 75}, "added_cations_1e14_per_cm2": {"Tc": 1.81, "V": 5.44}, "method": "Learned potentials made this structure. NEP89 quenched the two films, and PET-MAD relaxed them, and then, with every mass set to 25 u, melted the middle of the stack at 5000 K, held it at 3200 K for 4.5 ps, cooled it to 1400 K in 9 ps and then to 100 K, and relaxed it. r²SCAN at 500 eV (PAW, Γ point, dipole correction) then relaxed it for up to 12 steps, towards 0.12 eV/Å. Atoms tagged 0 stayed where the potentials put them, and those tagged 2 moved as one body. The undoped stacks' and crystalline oxides' values were calculated beforehand in the DFT code, with the same PAW files. A threshold shift is the vacuum step of a blank, which is the same stack with a layer of HfO₂, less this stack's. In trials with Tc alone, no chain of bonds joined the silica to the hafnia in 8 of 11 cells. The shift of such a cell is that of two separate faces with the oxide between them, and not of a bonded gate stack.", "check_against_measurements": "This method missed its check: for six elements, differences between mean shifts were 0.32 V off, where 0.25 was allowed and predicting no change gives 0.44. That supports a large change's direction, and not its size. The other quantities are unchecked. No measured shift was compared for Tc. No measured shift was compared for V.", "limits": "There is no silicon channel, gate metal or fixed charge, and the layer was put at the interface by hand. The potentials have no explicit long-range electrostatics. PET-MAD's energies favour large dipoles more than r²SCAN's do, so it probably exaggerates differences between layers. The slab's free faces can set its gap. The melt's height is fixed by an assumed volume for each oxide, which the added thickness mostly repeats.", "note": "This is one small glass. Its step scatters from glass to glass by 0.6 to 1.2 V, depending on the layer, so only the mean of many is a prediction. A state's shares are as the DFT code divides it among the atoms, and another division would give other shares.", "zero_of_the_shifts": "The blank only adds HfO₂ to HfO₂, which should shift nothing, yet its vacuum step lies 0.26 ± 0.05 V from that of the stack with no layer, for an unknown cause. So the zero of these shifts is unsure by about that much, and those from the blank were mostly more negative than the measured ones. This layer's mean shift is negative from the blank and positive from the stack with no layer, so the calculation doesn't show which way it moves a threshold.", "r2SCAN": {"vacuum_step_hafnia_less_silica_eV": -1.318, "slab_gap_eV": 1.665, "highest_filled_state_shares": {"Si": 0.0, "O": 0.95, "Hf": 0.05, "V": 0.0, "Tc": 0.0}, "lowest_empty_state_shares": {"Si": 0.01, "O": 0.44, "Hf": 0.01, "V": 0.11, "Tc": 0.43}, "threshold_shift_V": 0.051, "largest_force_left_eV_per_angstrom": 0.287, "dopants": {"Tc": {"effective_coordination_number": 4.25, "oxygen_bond_angstrom": 1.759, "share_of_its_oxygens_on_Si": 0.2, "share_of_its_oxygens_on_Hf": 0.1}, "V": {"effective_coordination_number": 3.65, "oxygen_bond_angstrom": 1.716, "share_of_its_oxygens_on_Si": 0.18, "share_of_its_oxygens_on_Hf": 0.36}}, "Si_O_Si_bridges": 45, "oxygens_on_one_Si": 6, "O_O_bonds": 0}, "structure_from_the_learned_potentials": {"cell_angstrom": [10.5, 10.5, 31.0], "elements": "Si O Si O O O O O O Si O O Si O O O Si O O O Si O O O Si O O O O O Si O Si Si Si Si Si Si O O O O O Si Si O O O Si O O Si O Si Si O O Si O Si O O O O Si O O O O O Si O O O O Hf O O O O Hf O O Hf O Hf Hf O O O O O Hf O Hf O Hf O Hf Hf Hf O Hf O Hf O Hf O Hf O O Hf O O Hf O Hf O O O O O O Hf Hf Hf Hf O O O O Hf O O O O O O O O O Hf O O O V O O O O V O O Tc V V O O O O O O V Tc O O O O V O O O O O", "tags": "110101100111101110000000111110101111000111001001001010011001101110010001122221121222121211112112111212122211222112112211121112211222222211112212111111111111111111111111111111", "positions_angstrom": [[9.741, 3.951, 13.143], [0.732, 6.469, 17.989], [9.562, 9.841, 6.753], [10.323, 7.156, 11.839], [8.583, 8.67, 6.144], [0.674, 4.004, 12.362], [1.544, 1.574, 12.311], [3.155, 3.699, 8.308], [9.185, 4.072, 6.048], [4.484, 4.274, 11.02], [2.331, 0.129, 10.236], [0.488, 9.695, 11.834], [8.016, 8.083, 9.833], [2.905, 9.26, 8.04], [4.121, 8.766, 10.474], [5.488, 3.496, 9.993], [2.78, 9.177, 9.639], [1.441, 1.63, 7.743], [7.373, 2.01, 6.227], [2.531, 6.176, 7.758], [7.741, 3.559, 6.679], [5.068, 5.57, 8.037], [2.299, 7.861, 5.817], [6.284, 1.317, 8.499], [1.84, 0.091, 11.801], [1.287, 2.963, 10.039], [9.548, 8.637, 9.816], [3.3, 3.37, 11.668], [5.598, 9.2, 12.746], [8.574, 0.166, 7.769], [7.158, 9.198, 12.299], [7.752, 3.458, 8.334], [4.158, 8.794, 12.122], [6.749, 2.608, 9.432], [6.373, 2.147, 15.212], [7.649, 1.686, 12.438], [7.122, 0.737, 7.242], [2.515, 6.272, 6.14], [0.587, 4.054, 7.763], [1.455, 8.572, 16.992], [6.476, 1.94, 13.57], [3.68, 5.437, 10.183], [2.121, 0.061, 5.839], [1.067, 1.28, 6.174], [8.778, 6.692, 12.081], [4.037, 5.784, 5.663], [10.129, 0.573, 5.84], [1.618, 8.108, 10.063], [3.575, 5.255, 8.592], [0.416, 9.106, 7.264], [8.962, 2.574, 12.775], [7.108, 8.424, 6.843], [7.974, 7.892, 12.876], [5.492, 5.781, 6.477], [1.964, 9.177, 6.714], [7.106, 9.095, 10.685], [0.648, 6.762, 15.156], [1.657, 3.068, 8.48], [7.347, 8.009, 8.403], [1.713, 3.02, 11.601], [8.065, 6.638, 10.601], [6.373, 9.893, 6.684], [3.746, 7.298, 12.634], [3.434, 4.877, 14.299], [0.252, 8.392, 10.886], [0.985, 2.749, 5.465], [1.237, 5.369, 5.592], [7.355, 2.042, 10.852], [6.233, 7.219, 6.211], [6.572, 4.59, 6.151], [0.334, 4.105, 6.162], [7.919, 0.088, 12.628], [0.541, 6.905, 21.843], [2.349, 8.289, 23.714], [0.586, 3.356, 25.529], [4.098, 7.176, 24.001], [5.843, 5.769, 23.515], [0.661, 1.636, 21.916], [4.23, 9.691, 21.448], [7.602, 0.549, 25.466], [5.82, 0.523, 21.318], [4.093, 3.36, 25.528], [0.592, 0.547, 25.472], [4.091, 1.925, 24.003], [10.011, 3.979, 14.74], [0.598, 7.173, 24.008], [9.252, 5.446, 21.412], [7.589, 3.359, 25.525], [7.466, 4.4, 21.092], [5.192, 10.021, 19.027], [4.03, 1.68, 21.858], [2.333, 1.72, 19.933], [9.34, 4.508, 25.102], [9.557, 4.17, 19.622], [5.809, 5.748, 21.39], [2.336, 0.512, 23.517], [9.347, 0.21, 21.387], [6.297, 0.885, 16.241], [7.796, 2.708, 19.762], [2.339, 4.508, 25.103], [2.387, 0.27, 21.385], [5.841, 3.04, 23.708], [0.696, 8.203, 20.252], [4.09, 5.8, 25.469], [0.587, 1.922, 24.0], [4.104, 8.608, 25.529], [7.796, 8.14, 19.949], [0.507, 4.362, 21.75], [5.842, 4.51, 25.097], [7.597, 8.608, 25.527], [5.848, 8.292, 23.706], [4.005, 8.243, 19.984], [8.676, 5.866, 17.266], [9.34, 5.768, 23.522], [2.336, 5.557, 21.433], [2.422, 2.801, 15.677], [9.35, 9.761, 25.098], [9.351, 8.29, 23.714], [4.075, 4.388, 21.731], [8.848, 2.394, 17.732], [7.31, 0.87, 18.728], [0.602, 8.605, 25.535], [5.909, 7.34, 20.024], [3.923, 3.07, 20.201], [0.671, 2.918, 20.341], [7.593, 1.924, 23.996], [5.85, 9.758, 25.098], [7.671, 6.875, 21.841], [2.271, 9.434, 19.813], [5.845, 0.516, 23.515], [7.588, 5.801, 25.474], [7.597, 7.176, 24.002], [4.094, 0.549, 25.471], [2.339, 3.036, 23.717], [9.346, 0.515, 23.511], [2.334, 5.764, 23.519], [9.364, 6.714, 19.796], [7.828, 2.923, 15.474], [4.096, 6.953, 21.833], [5.06, 4.944, 19.607], [0.592, 5.797, 25.479], [2.349, 9.758, 25.103], [7.417, 9.665, 21.226], [9.34, 3.043, 23.709], [5.771, 2.203, 20.115], [4.496, 5.962, 13.502], [3.282, 7.548, 15.43], [5.631, 8.849, 16.295], [7.66, 1.63, 21.78], [5.654, 5.922, 17.004], [5.496, 4.552, 17.995], [7.408, 8.896, 18.106], [3.998, 7.718, 17.934], [9.519, 2.853, 16.211], [6.434, 10.292, 17.825], [4.784, 7.489, 16.461], [8.815, 5.239, 12.764], [6.968, 3.808, 18.211], [0.089, 4.028, 17.187], [9.52, 9.295, 19.865], [4.166, 3.45, 17.781], [0.643, 9.616, 21.729], [3.505, 3.902, 15.9], [1.758, 7.032, 16.36], [10.305, 1.464, 15.75], [2.379, 6.964, 20.014], [5.552, 6.564, 14.572], [5.167, 3.22, 15.452], [9.886, 5.416, 18.17], [3.034, 9.857, 12.632], [2.66, 5.39, 16.671], [5.299, 4.987, 12.233], [9.563, 1.636, 20.001], [2.211, 4.224, 19.883]]}, "structure_after_r2SCAN": {"cell_angstrom": [10.5, 10.5, 31.0], "elements": "Si O Si O O O O O O Si O O Si O O O Si O O O Si O O O Si O O O O O Si O Si Si Si Si Si Si O O O O O Si Si O O O Si O O Si O Si Si O O Si O Si O O O O Si O O O O O Si O O O O Hf O O O O Hf O O Hf O Hf Hf O O O O O Hf O Hf O Hf O Hf Hf Hf O Hf O Hf O Hf O Hf O O Hf O O Hf O Hf O O O O O O Hf Hf Hf Hf O O O O Hf O O O O O O O O O Hf O O O V O O O O V O O Tc V V O O O O O O V Tc O O O O V O O O O O", "tags": "110101100111101110000000111110101111000111001001001010011001101110010001122221121222121211112112111212122211222112112211121112211222222211112212111111111111111111111111111111", "positions_angstrom": [[9.854, 4.119, 13.04], [1.055, 6.946, 17.625], [9.562, 9.841, 6.753], [10.368, 7.245, 11.815], [8.583, 8.67, 6.144], [0.779, 4.133, 12.261], [1.612, 1.628, 12.32], [3.155, 3.699, 8.308], [9.185, 4.072, 6.048], [4.528, 4.293, 10.974], [2.39, 0.189, 10.225], [0.515, 9.78, 11.79], [8.065, 8.182, 9.806], [2.905, 9.26, 8.04], [4.21, 8.86, 10.423], [5.463, 3.478, 9.924], [2.837, 9.236, 9.634], [1.441, 1.63, 7.743], [7.373, 2.01, 6.227], [2.531, 6.176, 7.758], [7.741, 3.559, 6.679], [5.068, 5.57, 8.037], [2.299, 7.861, 5.817], [6.284, 1.317, 8.499], [1.888, 0.145, 11.786], [1.321, 2.952, 10.039], [9.616, 8.675, 9.755], [3.374, 3.393, 11.669], [5.672, 9.356, 12.676], [8.574, 0.166, 7.769], [7.244, 9.373, 12.266], [7.752, 3.458, 8.334], [4.253, 8.869, 12.066], [6.75, 2.622, 9.407], [6.686, 2.426, 15.194], [7.737, 1.87, 12.414], [7.122, 0.737, 7.242], [2.515, 6.272, 6.14], [0.587, 4.054, 7.763], [1.921, 8.931, 16.375], [6.603, 2.238, 13.559], [3.678, 5.449, 10.178], [2.121, 0.061, 5.839], [1.067, 1.28, 6.174], [8.815, 6.834, 12.075], [4.037, 5.784, 5.663], [10.129, 0.573, 5.84], [1.695, 8.164, 10.095], [3.575, 5.255, 8.592], [0.416, 9.106, 7.264], [9.08, 2.735, 12.703], [7.108, 8.424, 6.843], [8.069, 8.078, 12.853], [5.492, 5.781, 6.477], [1.964, 9.177, 6.714], [7.238, 9.272, 10.65], [1.067, 6.933, 14.796], [1.657, 3.068, 8.48], [7.347, 8.009, 8.403], [1.786, 3.061, 11.581], [8.065, 6.768, 10.623], [6.373, 9.893, 6.684], [3.956, 7.341, 12.54], [3.832, 4.883, 14.246], [0.302, 8.465, 10.851], [0.985, 2.749, 5.465], [1.237, 5.369, 5.592], [7.398, 2.151, 10.835], [6.233, 7.219, 6.211], [6.572, 4.59, 6.151], [0.334, 4.105, 6.162], [7.956, 0.274, 12.649], [0.93, 7.174, 21.544], [2.754, 8.55, 23.416], [0.991, 3.617, 25.231], [4.503, 7.436, 23.702], [6.249, 6.03, 23.217], [1.104, 1.91, 21.629], [4.601, 9.941, 21.208], [8.007, 0.81, 25.168], [6.194, 0.77, 21.021], [4.499, 3.621, 25.229], [0.998, 0.808, 25.174], [4.497, 2.185, 23.704], [10.254, 4.236, 14.612], [1.003, 7.434, 23.709], [9.68, 5.727, 21.129], [7.995, 3.619, 25.227], [7.89, 4.66, 20.839], [5.612, 10.31, 18.883], [4.428, 1.947, 21.548], [2.725, 1.992, 19.624], [9.745, 4.769, 24.804], [9.955, 4.465, 19.341], [6.202, 5.975, 21.063], [2.741, 0.773, 23.219], [9.726, 0.45, 21.117], [6.508, 1.117, 16.154], [8.2, 2.975, 19.559], [2.745, 4.768, 24.804], [2.782, 0.552, 21.088], [6.247, 3.301, 23.409], [1.093, 8.482, 19.962], [4.496, 6.06, 25.17], [0.993, 2.183, 23.702], [4.509, 8.868, 25.231], [8.182, 8.392, 19.699], [0.912, 4.626, 21.474], [6.248, 4.77, 24.798], [8.003, 8.869, 25.229], [6.254, 8.553, 23.407], [4.398, 8.503, 19.746], [9.02, 6.049, 17.038], [9.746, 6.029, 23.223], [2.744, 5.824, 21.141], [2.739, 2.929, 15.676], [9.756, 10.021, 24.8], [9.756, 8.551, 23.416], [4.506, 4.678, 21.385], [9.412, 2.558, 17.588], [7.782, 1.09, 18.538], [1.008, 8.866, 25.236], [6.296, 7.582, 19.732], [4.33, 3.342, 19.851], [1.084, 3.191, 20.062], [7.998, 2.185, 23.698], [6.256, 10.018, 24.799], [8.092, 7.143, 21.528], [2.67, 9.702, 19.52], [6.25, 0.776, 23.217], [7.994, 6.062, 25.176], [8.003, 7.436, 23.703], [4.5, 0.81, 25.172], [2.744, 3.297, 23.419], [9.752, 0.776, 23.212], [2.739, 6.025, 23.221], [9.791, 6.981, 19.482], [8.257, 2.913, 15.354], [4.496, 7.214, 21.53], [5.61, 5.106, 19.245], [0.997, 6.058, 25.181], [2.754, 10.019, 24.804], [7.808, 9.909, 20.972], [9.745, 3.303, 23.411], [6.183, 2.454, 19.825], [4.786, 6.033, 13.394], [3.729, 7.546, 15.163], [6.042, 8.995, 15.925], [8.041, 1.88, 21.498], [6.12, 6.159, 16.817], [5.978, 4.656, 17.59], [7.752, 9.125, 17.83], [4.394, 7.999, 17.671], [9.955, 3.039, 16.037], [6.835, 10.562, 17.657], [5.207, 7.669, 16.237], [8.865, 5.372, 12.739], [7.454, 3.96, 17.873], [0.502, 4.333, 16.995], [9.895, 9.555, 19.581], [4.454, 3.651, 17.683], [1.035, 9.888, 21.43], [3.743, 4.104, 15.917], [2.102, 7.299, 16.039], [10.796, 1.712, 15.52], [2.766, 7.229, 19.722], [5.989, 6.615, 14.295], [5.709, 3.658, 15.65], [10.284, 5.705, 17.901], [3.071, 9.861, 12.597], [2.909, 5.559, 16.511], [5.452, 5.029, 12.086], [9.96, 1.926, 19.81], [2.605, 4.511, 19.605]]}, "run_times": ["melt and quench of 2 cells with the learned potential PET-MAD, 64 runs (174 atoms): 2,580 to 5,944 s each on 4 vCPUs (AMD EPYC, Intel Xeon).", "r²SCAN relaxation, 127 runs (174 atoms): 127 to 1,290 s each on 16 vCPUs (AMD EPYC, Intel Xeon).", "HSE06 single point, 4 runs (174 atoms): 1,443 to 2,003 s each on 16 vCPUs (Intel Xeon)."]}